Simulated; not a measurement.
{"formula": "Zr2Ni3Zn", "space_group": "P6_3/mmc", "property": "Bader charges", "method": {"name": "r²SCAN, with Bader's analysis of the density", "program": "our DFT code", "known_error": "In our tests on over 100 crystals, our DFT code's and VASP's mean charges of an element differed by 0.01 e in the median, and by about 0.3 e at most, in perchlorates, where our DFT code's match a calculation with all the electrons."}, "notes": ["A Bader charge is not an oxidation state: in a salt it's usually smaller, and in an alloy it also counts how the atoms share the space.", "Our own script averages the atoms' charges, and gives any maximum of the density on a bond between two like atoms of a non-metal or metalloid to those atoms.", "Electrons between the atoms, as in an electride, count as an atom's unless the density has a maximum there."], "values": {"mean_charges_e": {"Zr": 1.37, "Ni": -0.79, "Zn": -0.39}, "mean_basin_volumes_Å3": {"Zr": 14.3, "Ni": 14.5, "Zn": 13.7}}, "structure": {"cell": {"a": 5.001, "c": 7.916}, "sites": [["Zr", "4f", "1/3", "2/3", 0.0588], ["Ni", "6h", 0.83, 0.66, 0.25], ["Zn", "2a", 0, 0, 0]], "relaxed_in": "r²SCAN", "starting_structure": "a calculated one from the Alexandria database"}, "ground_state": {"method": "r²SCAN", "program": "our DFT code", "energy_above_hull_meV_per_atom": 63, "magnetic_order": "none"}, "run_times": {"this_property": ["Our DFT code, r²SCAN single point with Bader charges (12 atoms, 700 k-points): 29 s on 4 vCPUs (AMD EPYC)."]}}